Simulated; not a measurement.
{"formula": "ZnFeF5·2H2O", "space_group": "Imma", "property": "magnetocrystalline anisotropy and orbital moments", "method": {"name": "r²SCAN with spin–orbit coupling, in the projected form, by second variation, without the spins' canting", "program": "dft", "known_error": "On insulators with first-row d³ or high-spin d⁵ ions in our tests, it missed the measured anisotropy by up to 0.35 meV per magnetic atom. On eight of those in the DFT code, second variation missed by up to 0.13 meV, which was half of that crystal's measured value, and gave the wrong sign for one with a tiny anisotropy. r²SCAN has no unique form for spins that can tilt. On 60 random magnets with small cells, in the DFT code but with older PAW data and coarser k-meshes, the spin–orbit part in its multicollinear form, which we trust less, differed from the projected form's by a median of 21%, and had the other sign for 6."}, "notes": ["The anisotropy is for 0 K, and includes the dipolar energy. We haven't tested the orbital moments against measurements.", "An element's sites are numbered as they come in the structure.", "The remaining notes are on the crystal's structure and ground state.", "A measured crystal that otherwise matches it is reported with a distortion to a lower symmetry, which the calculated one lacks.", "In our tests on five chlorides and bromides, the gap in r²SCAN with a U was up to 1.5 eV too narrow. We have tested no fluoride, whose gap may be several eV too narrow.", "r²SCAN+U can choose the wrong magnetic order, or give one to a crystal that really has none."], "caution": "Some of these results are doubtful; see the notes after them.", "structure": {"cell": {"a": 7.489, "b": 10.811, "c": 6.45}, "sites": [["Zn", "4a", 0, 0, 0], ["Fe", "4c", 0.25, 0.25, 0.25], ["O", "8h", 0, 0.0565, 0.7012], ["H", "16j", 0.1044, 0.0836, 0.6239], ["F", "4e", 0, 0.25, 0.3334], ["F", "16j", 0.2058, 0.1233, 0.0451]], "relaxed_in": "r²SCAN+U (U = 2.5 eV on Fe)", "starting_structure": "a measured one from the Crystallography Open Database"}, "values": {"anisotropy_constant_MJ_per_m3": 0.0036, "anisotropy_energy_meV_per_magnetic_atom": 0.0029, "easy_axis": "b", "hard_axis": "a", "direction_is_clear_of_the_known_error": false, "orbital_moments_μB": {"spins along b": {"Fe": 0.011}, "spins along c": {"Fe": 0.011}}}, "ground_state": {"method": "r²SCAN+U", "program": "dft", "energy_above_hull_meV_per_atom": 0, "magnetic_order": "antiferromagnetic"}, "notes_on_the_results": {"notes": ["In the calculated order, spins are opposed in all of the Fe–Fe pairs at 3.74 Å. The real crystal's pattern can be another.", "Spin–orbit coupling is added to the collinear state by second variation. In r²SCAN the spin moments within atomic spheres are Fe ±4.02, F2 ±0.10 μB. This calculation leaves out the U, so its moments and gap differ from the ground state's. Without spin–orbit coupling, and on a rough k-mesh, the gap is about 2.5 eV.", "The easiest direction comes out as b. Spins along c cost 0.0029 meV per magnetic atom more, and along a, the hardest, 0.0666. The barrier between the first two is K = 0.0036 MJ/m³, to within about 0.0003 from the k-points and their smearing. K is less than semilocal functionals usually miss by in an insulator, so which direction is easier isn't settled.", "In meV per magnetic atom, the energy along c less that along b is made of +0.0086 from spin–orbit coupling in second variation and −0.0057 from the dipolar fields between the atoms (without a sample's shape). Half the change in each element's spin–orbit energy is Zn +0.0019, Fe +0.0094, O +0.0001, H +0.0000, F −0.0024. That splits what two elements cause together equally between them, and would add up to the first part if second order were exact.", "Orbital moments are means over a site's atoms, projected on orthogonalised (Löwdin) atomic orbitals, in second variation, and positive where parallel to the atom's spin.", "The dipolar part is summed over the spin density of the run without spin–orbit coupling. It leaves out each atom's field on itself, taking an atom to be all the points that lie nearest to it. With touching spheres as the atoms, it would be −0.0056 meV per magnetic atom, in place of −0.0057.", "In its projected form, r²SCAN sees the spin density only along the direction that is being tested, so a tilt of the spins away from that direction has no exchange field. Symmetry lets the spins cant when they lie along some of these directions. The projected form leaves out the energy of that canting, which can exceed the whole anisotropy, and reverse its sign. Second variation in the multicollinear form, which includes canting but can also give an ion a false anisotropy, above all one of spin ½, would make the whole energy along c less that along b +0.0054 meV per magnetic atom, in place of +0.0029.", "The finest k-mesh has 360 points, with a smearing of 0.05 eV. The directions are compared by their free energies at that smearing. The PAW data and the cutoff, of 627 eV, are the defaults of the DFT code.", "The remaining notes are on the crystal's structure and ground state.", "The crystal's relaxation began in space group Imm2 with 26 atoms in the primitive cell, and ended within 0.03 Å of the higher symmetry of space group Imma."]}, "run_times": {"this_property": ["r²SCAN single point (26 atoms, 45 k-points, spin-polarised): 75 s on 4 vCPUs (Intel Xeon).", "NumPy and SciPy, dipolar sum over the spin density: 44 s on 4 vCPUs (Intel Xeon).", "r²SCAN single point with force-theorem magnetic anisotropy, continued from the converged state, 2 runs (26 atoms, 45 k-points, 360-point k-mesh for the non-self-consistent bands, spin-polarised): 13 to 14 min each on 4 vCPUs (Intel Xeon).", "Together these used 1.9 vCPU-hours."]}}